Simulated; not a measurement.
{"formula": "Hf2CoIrBi2", "space_group": "Pm", "property": "spin–orbit splittings at the band edges", "method": {"name": "r²SCAN with spin–orbit coupling", "program": "dft", "known_error": "In our tests on 11 semiconductors with no atom heavier than tellurium, r²SCAN's split-off energies were typically 5% under the measured ones (in Carrier and Wei, arXiv:cond-mat/0403409), while its gaps are usually too narrow, and its spin splittings have had only one test against measurement (Sakano et al., arXiv:1205.3005)."}, "notes": ["The bands, and so the gap, were made self-consistent with spin–orbit coupling, with no atom moved.", "The remaining notes are on the crystal's structure and ground state.", "r²SCAN puts the magnetic metals Cr, Fe and Co too low in energy beside many of their compounds, so one that has been made can seem unstable, most of all where that element is among its competing phases.", "Without spin–orbit coupling, the gap in r²SCAN of a compound of Pb, Bi or Po can be far wider than the real one, as it is in PbTe and Bi₂Te₃."], "caution": "Some of these results are doubtful; see the notes after them.", "values": {"r²SCAN_gap_without_the_coupling_eV": 0.52, "r²SCAN_gap_with_the_coupling_eV": 0.46, "valence_top_at": "Γ", "conduction_bottom_at": "Γ", "valence_spin_splitting_meV": 0, "valence_spin_splitting_coefficient_α_eV_Å": 0.1, "conduction_spin_splitting_meV": 0, "conduction_spin_splitting_coefficient_α_eV_Å": 0.14}, "structure": {"cell": {"a": 7.716, "b": 4.445, "c": 14.752, "beta": 99.87}, "sites": [["Hf", "1a", 0, 0, 0], ["Hf", "1a", 0.2455, 0, 0.7489], ["Hf", "1a", 0.4942, 0, 0.4927], ["Hf", "1a", 0.752, 0, 0.2505], ["Hf", "1b", 0.2485, 0.5, 0.2512], ["Hf", "1b", 0.4964, 0.5, 0.0004], ["Hf", "1b", 0.7483, 0.5, 0.7484], ["Hf", "1b", 0.9981, 0.5, 0.4925], ["Co", "1a", 0.0628, 0, 0.1884], ["Co", "1a", 0.3088, 0, 0.9377], ["Co", "1a", 0.8112, 0, 0.4326], ["Co", "1b", 0.3088, 0.5, 0.4322], ["Ir", "1a", 0.5583, 0, 0.6836], ["Ir", "1b", 0.0594, 0.5, 0.684], ["Ir", "1b", 0.5617, 0.5, 0.1876], ["Ir", "1b", 0.8113, 0.5, 0.9377], ["Bi", "1a", 0.1233, 0, 0.372], ["Bi", "1a", 0.3614, 0, 0.1215], ["Bi", "1a", 0.6107, 0, 0.8754], ["Bi", "1a", 0.869, 0, 0.6139], ["Bi", "1b", 0.1344, 0.5, 0.8771], ["Bi", "1b", 0.3693, 0.5, 0.6142], ["Bi", "1b", 0.6257, 0.5, 0.3785], ["Bi", "1b", 0.887, 0.5, 0.1294]], "relaxed_in": "r²SCAN", "starting_structure": "a calculated one from the Open Quantum Materials Database"}, "ground_state": {"method": "r²SCAN", "program": "dft", "energy_above_hull_meV_per_atom": 13, "magnetic_order": "none"}, "notes_on_the_results": {"notes": ["r²SCAN's gap with the coupling, 0.46 eV, is well under HSE06's with spin–orbit coupling, 0.77, which can make the spin splittings many times too large.", "Without the coupling, neither edge is a threefold level that lies clear of the other bands, so no split-off energy is given.", "Spins at the valence edge: the band's two branches lie within 1 meV of each other. Near Γ they part by 2αk, with a linear coefficient α of 0.10 eV Å across [3 0 −1] and next to nothing along it. The spins keep mostly to one axis, roughly along [1 0 3]. Their component along it makes up 98% of their squared length, with each direction of k weighted by its splitting squared. But the spin–orbit field that splits the branches keeps less to one axis than the spins do, since they follow it more fully along some axes than along others. The field's share, which is the largest α² over the sum of α² along α's three principal axes, is 57%, and counts as the overall share. Rashba's pattern makes up 39% of the spins' squared length, with the same weights.", "Spins at the conduction edge: the band's two branches lie within 1 meV of each other. Near Γ they part by 2αk, with a linear coefficient α of 0.14 eV Å across [3 0 1] and next to nothing along it. The spins turn the opposite way to k as k goes round the point, in Dresselhaus's pattern. Their component along any one axis makes up at most 52% of their squared length, with each direction of k weighted by its splitting squared. Rashba's pattern makes up 0% of the spins' squared length, with the same weights.", "The remaining notes are on the crystal's structure and ground state.", "The ground state's band edges weren't searched for again with spin–orbit coupling, so its gap with that may be too wide."]}, "run_times": {"this_property": ["r²SCAN+SOC single point with band energies (24 atoms, 36 k-points, with a search for the band edges over many further k-points): 9.9 min on 16 vCPUs (Intel Xeon)."]}}